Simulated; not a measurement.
{"formula": "BaPdH2Cl8", "space_group": "P-1", "property": "orbital make-up of the electronic states", "method": {"name": "r²SCAN+rVV10, with Löwdin's projections of the states", "program": "our DFT code", "known_error": "In our tests on 61 crystals, our DFT code and VASP agreed within 0.05 eV on a centre and 1 point on a share nine times in ten, but another choice of orbitals often changes a share by 10 to 60% of itself, and typically moves a centre by 0.1 eV, or by 0.3 for an early metal's d and 0.7 for a metal's p."}, "notes": ["Our DFT code projects the states on free atoms' orbitals, made orthogonal by Löwdin's method, and our own script averages over energy, so counts and shares are approximate.", "A shell's centre is the mean energy of the middle 80% of its filled states, over all its element's atoms, and its marks are the means around their 10% and 90% points. Its count includes its share of the bonds, so a formally empty shell has one too.", "Energies are from the valence-band top, and states are counted down to −12 eV, or −17 for Ba 5p and Cl 3p. A shell may have gaps between its marks, so its centre is a mean and needn't be a level. Weight in a distant band can pull a mark far out, and the centre too.", "The shares of the highest filled and the lowest empty state are means over any states that are degenerate with them. Those within 0.3 eV can differ, since a flatter band nearby can outweigh that state.", "The rest of the states lies in shells that aren't named, such as most elements' outer s, or in no orbital, as between the atoms. Most metals' empty p shells aren't projected on, so their neighbours' counts and shares take in part of that weight.", "The empty d shell of Ba is projected on for the shares, and not for the counts.", "The d shell of Ba is wide enough to take in part of the neighbours' states, so its weight in the filled states can be too high.", "These states are calculated without spin–orbit coupling, which would split Ba 5p.", "The remaining notes are on the crystal's structure and ground state.", "In our tests on compounds of Rh, Ir, Pd, Pt or Au with oxygen or a halogen, the gap in r²SCAN+rVV10 was typically 30 to 50% narrower than HSE06's, which may itself be too wide."], "caution": "The crystal's structure or ground state is in some doubt; see the notes after the results.", "structure": {"cell": {"a": 5.968, "b": 7.169, "c": 6.339, "alpha": 85.65, "beta": 82.39, "gamma": 77.54}, "sites": [["Ba", "1a", 0, 0, 0], ["Pd", "1e", 0.5, 0.5, 0], ["H", "2i", 0.6259, 0.7974, 0.6057], ["Cl", "2i", 0.1379, 0.575, 0.1975], ["Cl", "2i", 0.2009, 1.111, 0.445], ["Cl", "2i", 0.3506, 0.6717, 0.7051], ["Cl", "2i", 0.4372, 0.2158, -0.1094]], "relaxed_in": "r²SCAN+rVV10", "starting_structure": "a calculated one from the Alexandria database"}, "values": {"filled_shells": {"Ba 5p": {"electrons_per_atom": 6.0, "centre_eV": -11.37, "lower_mark_eV": -11.5, "upper_mark_eV": -11.3}, "Pd 4d": {"electrons_per_atom": 8.2, "centre_eV": -3.66, "lower_mark_eV": -4.9, "upper_mark_eV": -0.9}, "H 1s": {"electrons_per_atom": 0.5, "centre_eV": -5.61, "lower_mark_eV": -6.1, "upper_mark_eV": -4.6}, "Cl 3p": {"electrons_per_atom": 5.4, "centre_eV": -1.93, "lower_mark_eV": -4.7, "upper_mark_eV": -0.5}}, "shares_within_0.3_eV_of_the_valence_band_top_percent": {"Cl 3p": 93, "Pd 4d": 6, "the rest": 1}, "shares_within_0.3_eV_of_the_conduction_band_bottom_percent": {"Cl 3p": 61, "Pd 4d": 34, "Ba 5d": 1, "the rest": 4}, "shares_of_the_highest_filled_state_percent": {"Cl 3p": 89, "Pd 4d": 10, "the rest": 1}, "shares_of_the_lowest_empty_state_percent": {"Cl 3p": 57, "Pd 4d": 35, "Ba 5d": 3, "the rest": 5}}, "ground_state": {"method": "r²SCAN+rVV10", "program": "our DFT code", "energy_above_hull_meV_per_atom": 23, "magnetic_order": "none"}, "notes_on_the_results": {"notes": ["The highest energy at which Ba 5p holds most of the states is −11.23 eV, and the next band begins 5.05 eV above that.", "The remaining notes are on the crystal's structure and ground state.", "The crystal's relaxation moved far from the starting structure.", "The crystal's strongest bonds, judged by their lengths, formed layers before its relaxation, and now form a three-dimensional network."]}, "run_times": {"this_property": ["Our DFT code, r²SCAN+rVV10 single point with density of states, 2 runs (12 atoms, 80 k-points, 720-point k-mesh for the density of states): 19 to 74 s each on 16 vCPUs.", "Of these, the runs added for the analysis of the shells (methods run: r²SCAN+rVV10) used 5.1 vCPU-minutes.", "Of these, the runs added for the analysis of the band edges (methods run: r²SCAN+rVV10) used 20 vCPU-minutes.", "A calculation may also rest on runs that weren't added for it."]}}